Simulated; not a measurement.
{"formula": "Ba6CuIn2N", "space_group": "C2/m", "property": "plasma frequency and Fermi velocity", "method": {"name": "r²SCAN", "program": "The DFT code and BoltzTraP2 26.3.1", "known_error": "In our tests on 28 metals, its plasma frequencies missed the measured ones by 13% in the median and were mostly too high, most of all in the magnets Fe and FeSn, at 1.7 and 2.6 times the measured."}, "notes": ["BoltzTraP2 interpolated the bands from 2052 irreducible k-points. The sums over the Fermi surface are at 300 K, without spin–orbit coupling. The plasma frequency is Drude's, unscreened. All electrons are taken to have one mean free path λ, which isn't calculated. Correlations that make electrons heavier are left out.", "These are the figures of the magnetic order that is given, and can change much with that order."], "caution": "The crystal's structure or ground state is in some doubt; see the notes after the results.", "values": {"plasma_frequency_eV": 1.82, "rms_fermi_velocity_1e5_m_per_s": 2.94, "resistivity_times_mean_free_path_1e-16_ohm_m2": 46.6, "lowest_plasma_frequency_eV": 1.66, "highest_plasma_frequency_eV": 1.9, "resistivity_times_mean_free_path_along_best_axis_1e-16_ohm_m2": 42.2, "resistivity_times_mean_free_path_along_worst_axis_1e-16_ohm_m2": 56.6, "spin_polarisation_of_current_percent": -55}, "structure": {"cell": {"a": 14.14, "b": 8.166, "c": 8.292, "beta": 125.25}, "sites": [["Ba", "4i", 0.2699, 0, 0.1898], ["Ba", "8j", 0.0431, 0.2661, 0.3146], ["Cu", "2a", 0, 0, 0], ["In", "4i", 0.2463, 0, 0.7387], ["N", "2d", 0, 0.5, 0.5]], "relaxed_in": "r²SCAN", "starting_structure": "a calculated one from the Alexandria database"}, "ground_state": {"method": "r²SCAN", "program": "dft", "energy_above_hull_meV_per_atom": 74, "magnetic_order": "ferromagnetic", "kind_of_order_is_decided_in_this_method": false}, "notes_on_the_results": {"notes": ["The plasma frequency is 1.66 eV at 21° from [101] and 1.90 across that direction, with a root mean square of 1.82.", "The resistivity times λ is 42.2 × 10⁻¹⁶ Ω m² along b, 43.5 at 19° from c and 56.6 at 19° from the normal to the bc plane, with a harmonic mean of 46.6.", "The mean plasma frequency is 0.86 eV for the majority spin and 1.61 eV for the minority spin, which add in squares. In these sums the two spins have 0.12 and 0.45 states per eV and atom, with root-mean-square velocities of 2.99 and 2.93 × 10⁵ m/s. With one relaxation time, the current's spin polarisation is 55%, in favour of the minority spin.", "The remaining notes are on the crystal's structure and ground state.", "The crystal's relaxation began in space group P-1 with 10 atoms in the primitive cell, and ended within 0.03 Å of the higher symmetry of space group C2/m.", "The magnetic order is undecided, since the lowest states are too close to rank with confidence. DFT often gives a metal weak moments that the real one lacks, so this one's may not be real."]}, "run_times": {"this_property": ["r²SCAN single point with band energies, 9 runs (10 atoms, 6×6×6 k-mesh, spin-polarised): from 65 s (bands at 260 k-points) to 1.9 min (bands at 794 k-points) on 16 vCPUs (AMD EPYC), summing to 13 min.", "BoltzTraP2, band interpolation and Boltzmann transport, 4 runs (10 atoms, 14 bands): from 3 s (112 irreducible k-points) to 19 s (2,052 irreducible k-points) on 4 vCPUs (AMD EPYC), summing to 31 s.", "Together these used 3.6 vCPU-hours."]}}